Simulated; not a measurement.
{"formula": "LiY2NbO6", "space_group": "P2_1/c", "property": "spin–orbit splittings at the band edges", "method": {"name": "r²SCAN with spin–orbit coupling", "program": "dft", "known_error": "In our tests on 11 semiconductors with no atom heavier than tellurium, r²SCAN's split-off energies were typically 5% under the measured ones (in Carrier and Wei, arXiv:cond-mat/0403409), while its gaps are usually too narrow, and its spin splittings have had only one test against measurement (Sakano et al., arXiv:1205.3005)."}, "notes": ["The bands, and so the gap, were made self-consistent with spin–orbit coupling, with no atom moved.", "The crystal has an inversion, which with time reversal keeps every level twofold, so no band's spins are split.", "Coordinates of k are in the reciprocal axes of the conventional cell.", "The remaining notes are on the crystal's structure and ground state.", "In a wide-gap oxide of Ti, V, Nb, Ta, Mo or W, the gap in r²SCAN is typically 0 to 15% below the measured edge of absorption, by our tests."], "structure": {"cell": {"a": 5.336, "b": 5.651, "c": 9.327, "beta": 122.81}, "sites": [["Li", "2a", 0, 0, 0], ["Y", "4e", 0.216, 0.0696, 0.7428], ["Nb", "2d", 0.5, 0, 0.5], ["O", "4e", 0.1445, 0.1871, 0.4432], ["O", "4e", 0.2433, 0.7106, 0.4237], ["O", "4e", 0.3966, 0.0573, 0.2641]], "relaxed_in": "r²SCAN", "starting_structure": "a guess, made by putting other elements into a known structure and scaling its cell"}, "values": {"r²SCAN_gap_without_the_coupling_eV": 4.07, "r²SCAN_gap_with_the_coupling_eV": 4.07, "valence_top_at": "near k = (0.19, 0.42, −0.1)", "conduction_bottom_at": "zone-boundary point k = (0.5, 0, 0)", "valence_spin_splitting_meV": 0, "valence_spin_splitting_coefficient_α_eV_Å": 0, "conduction_spin_splitting_meV": 0, "conduction_spin_splitting_coefficient_α_eV_Å": 0}, "ground_state": {"method": "r²SCAN", "program": "dft", "energy_above_hull_meV_per_atom": 37, "magnetic_order": "none"}, "notes_on_the_results": {"notes": ["Without the coupling, neither edge is a threefold level that lies clear of the other bands, so no split-off energy is given."]}, "run_times": {"this_property": ["r²SCAN+SOC single point with band energies (20 atoms, 36 k-points, with a search for the band edges over many further k-points): 16 s on 16 vCPUs (Intel Xeon)."]}}